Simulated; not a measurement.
{"formula": "ZrFe10Si2", "space_group": "Immm", "property": "electric field gradients and quadrupole couplings", "method": {"name": "r²SCAN", "program": "dft", "known_error": "In our tests on 74 crystals, none a known magnet or with a U, 83 quadrupole couplings lay typically 10% from the measured ones, but small ones can be far off, and in four salts with nearly degenerate d orbitals Fe's Mössbauer splittings were mostly 1.6 to 3 times too large."}, "notes": ["The gradients are for atoms at rest. Vzz is the tensor's principal value of largest size. A coupling is the size of eQVzz/h, for the isotope's tabulated quadrupole moment Q (Stone, IAEA, INDC(NDS)-0833, 2021). A site's number counts its element's sites in the structure's order.", "The gradients are those of the magnetic state, whose order, uneven filling of the orbitals or slight distortion can give a site a gradient or an asymmetry that the structure's symmetry forbids. Where it makes a site's atoms differ, the largest is given. An NQR line leaves out the hyperfine field of that order, which would split it.", "The remaining notes are on the crystal's structure and ground state.", "r²SCAN puts the magnetic metals Cr, Fe and Co too low in energy beside many of their compounds, so one that has been made can seem unstable, most of all where that element is among its competing phases.", "r²SCAN can give a metal moments that are too large, or that the real one lacks, and can choose the wrong order."], "caution": "Some of these results are doubtful; see the notes after them.", "structure": {"cell": {"a": 4.745, "b": 8.249, "c": 8.304}, "sites": [["Zr", "2a", 0, 0, 0], ["Fe", "4g", 0, 0.3535, 0], ["Fe", "4h", 0, 0.2977, 0.5], ["Fe", "4i", 0, 0, 0.3583], ["Fe", "8k", 0.25, 0.25, 0.25], ["Si", "4j", 0.5, 0, 0.229]], "relaxed_in": "r²SCAN", "starting_structure": "a calculated one, made by putting other elements into a structure from the Materials Project or the Crystallography Open Database and relaxing it with the learned potential PET-OMat"}, "values": {"sites": {"Zr": {"Vzz_1e21_V_per_m2": -3.95, "asymmetry": 0.23, "Vzz_axis": "along b (towards a neighbouring Fe)", "isotope": "91Zr", "quadrupole_coupling_size_MHz": 16.8, "highest_NQR_line_MHz": 4.99}, "Fe1": {"Vzz_1e21_V_per_m2": 1.2, "asymmetry": 0.17}, "Fe2": {"Vzz_1e21_V_per_m2": 6.02, "asymmetry": 0.92}, "Fe3": {"Vzz_1e21_V_per_m2": 4.45, "asymmetry": 0.62}, "Fe4": {"Vzz_1e21_V_per_m2": -5.28, "asymmetry": 0.84}, "Si": {"Vzz_1e21_V_per_m2": -3.45, "asymmetry": 0.31}}}, "ground_state": {"method": "r²SCAN", "program": "dft", "energy_above_hull_meV_per_atom": 37, "magnetic_order": "ferrimagnetic"}, "notes_on_the_results": {"notes": ["At Fe1, Fe2, Fe3, Fe4 and Si, a coarser mesh of k-points may change the gradient by up to a quarter, or by 0.04 × 10²¹ V/m² where it is small.", "Where the asymmetry is near 1, Vzz's sign and axis say little."]}, "run_times": {"this_property": ["r²SCAN single point with electric field gradients, 2 runs (13 atoms, spin-polarised): 39 s (540 k-points) and 64 s (1,215 k-points) on 16 vCPUs (AMD EPYC)."]}}